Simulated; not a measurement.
{"formula": "NbCo4Al5", "space_group": "P4/mmm", "property": "magnetic ground state among collinear orders", "method": {"name": "r²SCAN", "program": "dft", "known_error": "On metals of V to Ni other than oxides and halides in our tests, it told rightly whether a magnet has a net moment or is an antiferromagnet in 82 of 96, made strong magnets' net moments 14% too large on average, and gave moments to 13 of 22 that have no magnetic order. Its competing phases and elements may have used any of our builds. Put on one zero, their energies agreed within 0.13 meV per atom in nine of ten, but about one magnetic run in fifty ended in another state."}, "notes": ["The moments are spins alone, and a site's is that within a sphere whose radius is about 0.4 of its atom's shortest bond.", "A label such as Co1 counts that element's sites, in the structure's order.", "r²SCAN puts the magnetic metals Cr, Fe and Co too low in energy beside many of their compounds, so one that has been made can seem unstable, most of all where that element is among its competing phases.", "Plain r²SCAN's moments in the antiferromagnetic metals that we tested were about right where the measured ones are large, but 1 to 2 μB too high where those are about 2 μB or less. Plain r²SCAN also gives moments, small or large, to many metals that have no magnetic order."], "caution": "Some of these results are doubtful; see the notes after them.", "structure": {"cell": {"a": 2.842, "c": 15.365}, "sites": [["Nb", "1a", 0, 0, 0], ["Co", "2g", 0, 0, 0.2228], ["Co", "2g", 0, 0, 0.4079], ["Al", "1d", 0.5, 0.5, 0.5], ["Al", "2h", 0.5, 0.5, 0.1329], ["Al", "2h", 0.5, 0.5, 0.3159]], "relaxed_in": "r²SCAN", "starting_structure": "a calculated one from the Alexandria database"}, "values": {"magnetic_order": "antiferromagnetic", "kind_of_order_is_decided_in_this_method": true, "net_moment_μB_per_formula_unit": 0.0, "site_moments_μB": {"Co1": [0.66, -0.66], "Co2": [0.57, -0.57]}, "list_of_orders": [{"order": "spins opposed in all of the Co2–Co2 pairs at 2.80 Å, all of the Co1–Co2 pairs at 2.81 Å, none of the Co1–Co1 pairs at 2.85 Å, none of the Co2–Co2 pairs at 2.85 Å and all of the Co1–Co1 pairs at 6.80 Å", "energy_meV_per_magnetic_atom": -8.6}, {"order": "the ground state's order (spins opposed in none of the Co2–Co2 pairs at 2.80 Å, none of the Co1–Co2 pairs at 2.81 Å, half of the Co1–Co1 pairs at 2.85 Å, half of the Co2–Co2 pairs at 2.85 Å and all of the Co1–Co1 pairs at 6.80 Å)", "energy_meV_per_magnetic_atom": -7.6}, {"order": "spins opposed in all of the Co2–Co2 pairs at 2.80 Å, all of the Co1–Co2 pairs at 2.81 Å, none of the Co1–Co1 pairs at 2.85 Å, none of the Co2–Co2 pairs at 2.85 Å and none of the Co1–Co1 pairs at 6.80 Å", "energy_meV_per_magnetic_atom": -6.4}, {"order": "spins opposed in none of the Co2–Co2 pairs at 2.80 Å, all of the Co1–Co2 pairs at 2.81 Å, none of the Co1–Co1 pairs at 2.85 Å, none of the Co2–Co2 pairs at 2.85 Å and none of the Co1–Co1 pairs at 6.80 Å (0.5 μB on Co)", "energy_meV_per_magnetic_atom": 0}]}, "ground_state": {"method": "r²SCAN", "program": "dft", "energy_above_hull_meV_per_atom": 16}, "notes_on_the_results": {"notes": ["By their coarse meshes of k-points, the list's energies can be several meV off.", "Spins are opposed in 2/5 of the Co2–Co2 pairs at 2.84 Å and in half of the Co1–Co1 pairs at 2.84 Å.", "This is the lowest state found from 26 collinear starts. The list's distances and energies, per Co, are from rougher runs with fewer k-points, on the structure relaxed from parallel spins. With the two compared states relaxed and with the full k-points, this state lies 13.2 meV per Co below the state that parallel spins led to. The order that is lowest in the list has no final run to set against this one, so the pattern of the opposed spins is in doubt. Some spins of a parallel start turned over by themselves, so there is no relaxed parallel state to compare with. The list leaves out further states, from −5.2 up.", "In its magnetic order, a distortion strains the crystal by up to 0.8%, which is averaged out in the structure that is given."]}}